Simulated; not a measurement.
{"formula": "SrPt2Sn2", "space_group": "P2_1/m", "property": "orbital make-up of the electronic states", "method": {"name": "r²SCAN, with Löwdin's projections of the states", "program": "our DFT code", "known_error": "In our tests on 61 crystals, our DFT code and VASP agreed within 0.05 eV on a centre and 1 point on a share nine times in ten, but another choice of orbitals often changes a share by 10 to 60% of itself, and typically moves a centre by 0.1 eV, or by 0.3 for an early metal's d and 0.7 for a metal's p."}, "notes": ["Our DFT code projects the states on free atoms' orbitals, made orthogonal by Löwdin's method, and our own script averages over energy, so counts and shares are approximate.", "A shell's centre is the mean energy of the middle 80% of its filled states, over all its element's atoms, and its marks are the means around their 10% and 90% points. Its count includes its share of the bonds, so a formally empty shell has one too.", "Energies are from the Fermi level, and states are counted down to −12 eV, or −17 for Sn 5s and Sn 5p. A shell may have gaps between its marks, so its centre is a mean and needn't be a level. Weight in a distant band can pull a mark far out, and the centre too.", "Densities of states are of both spins, and are converged to about 5%, except beside narrow peaks and in dips. Those at the Fermi level are averaged over about 0.1 eV, so beside a steep edge they take in its tail.", "The rest of the states lies in shells that aren't named, such as most elements' outer s, or in no orbital, as between the atoms. Most metals' empty p shells aren't projected on, so their neighbours' counts and shares take in part of that weight.", "The empty d shell of Sr is projected on for the shares, and not for the counts.", "The d shell of Sr is wide enough to take in part of the neighbours' states, so its weight at the Fermi level can be too high.", "These states are calculated without spin–orbit coupling, which would split Pt 5d and Sn 5p."], "structure": {"cell": {"a": 4.792, "b": 4.656, "c": 10.421, "beta": 92.88}, "sites": [["Sr", "2e", 0.2358, 0.25, 0.2462], ["Pt", "2e", 0.2694, 0.25, 0.6279], ["Pt", "2e", 0.8189, 0.25, 0.0032], ["Sn", "2e", 0.3048, 0.25, 0.8844], ["Sn", "2e", 0.7553, 0.25, 0.5031]], "relaxed_in": "r²SCAN", "starting_structure": "a calculated one from the Open Quantum Materials Database"}, "values": {"filled_shells": {"Pt 5d": {"electrons_per_atom": 9.2, "centre_eV": -3.43, "lower_mark_eV": -5.0, "upper_mark_eV": -1.9}, "Sn 5s": {"electrons_per_atom": 1.5, "centre_eV": -7.72, "lower_mark_eV": -9.7, "upper_mark_eV": -2.1}, "Sn 5p": {"electrons_per_atom": 2.9, "centre_eV": -3.3, "lower_mark_eV": -6.2, "upper_mark_eV": -0.5}}, "states_at_the_fermi_level_per_eV_per_atom": 0.39, "mean_states_per_eV_per_atom_in_ranges_from_the_fermi_level": {"−1.5 to 0 eV": 0.48, "−0.3 to 0 eV": 0.47, "0 to 0.3 eV": 0.38, "0 to 1.5 eV": 0.4}, "shares_at_the_fermi_level_percent": {"Sn 5p": 43, "Pt 5d": 24, "Sr 4d": 19, "Sn 5s": 5, "the rest": 9}, "states_at_the_fermi_level_per_eV_per_atom_of_its_element": {"Sr 4d": 0.37, "Pt 5d": 0.24, "Sn 5s": 0.047, "Sn 5p": 0.42}}, "ground_state": {"method": "r²SCAN", "program": "our DFT code", "energy_above_hull_meV_per_atom": 0, "magnetic_order": "none"}, "notes_on_the_results": {"notes": ["Within 1.5 eV of the Fermi level the density of states, per eV and atom and averaged over about 0.1 eV, is highest (0.56) at −1.35 eV. Within 1.5 eV of the Fermi level it is lowest (0.35) at the upper end of that range."]}, "run_times": {"this_property": ["Our DFT code, r²SCAN single point with density of states, 2 runs (10 atoms, 256 k-points, 1,372-point k-mesh for the density of states): 49 to 56 s each on 16 vCPUs (AMD EPYC).", "Of these, the runs added for the analysis of the shells (methods run: r²SCAN) used 13 vCPU-minutes.", "Of these, the runs added for the analysis of the Fermi level (methods run: r²SCAN) used 15 vCPU-minutes.", "A calculation may also rest on runs that weren't added for it."]}}